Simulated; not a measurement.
{"formula": "Rb4CdSb2", "space_group": "R-3m", "property": "orbital make-up of the electronic states", "method": {"name": "r²SCAN+rVV10, with Löwdin's projections of the states", "program": "our DFT code", "known_error": "In our tests on 61 crystals, our DFT code and VASP agreed within 0.05 eV on a centre and 1 point on a share nine times in ten, but another choice of orbitals often changes a share by 10 to 60% of itself, and typically moves a centre by 0.1 eV, or by 0.3 for an early metal's d and 0.7 for a metal's p."}, "notes": ["Our DFT code projects the states on free atoms' orbitals, made orthogonal by Löwdin's method, and our own script averages over energy, so counts and shares are approximate.", "A shell's centre is the mean energy of the middle 80% of its filled states, over all its element's atoms, and its marks are the means around their 10% and 90% points. Its count includes its share of the bonds, so a formally empty shell has one too.", "In our tests against measurement (in arXiv:1505.05245 and arXiv:2007.11150), r²SCAN put the d states of Zn and Cd 1.6 to 3.2 eV too high.", "Energies are from the valence-band top, and states are counted down to −17 eV. A shell may have gaps between its marks, so its centre is a mean and needn't be a level. Weight in a distant band can pull a mark far out, and the centre too.", "The shares of the highest filled and the lowest empty state are means over any states that are degenerate with them. Those within 0.3 eV can differ, since a flatter band nearby can outweigh that state.", "These states are calculated without spin–orbit coupling, which would split Rb 4p and Sb 5p.", "The remaining notes are on the crystal's structure and ground state.", "Without spin–orbit coupling, a narrow gap in r²SCAN+rVV10 of a compound of Sb, Te, Hg or Tl can be too wide as well as too narrow."], "caution": "Some of these results are doubtful; see the notes after them.", "values": {"filled_shells": {"Rb 4p": {"electrons_per_atom": 6.0, "centre_eV": -11.9, "lower_mark_eV": -12.1, "upper_mark_eV": -11.7}, "Cd 4d": {"electrons_per_atom": 10.0, "centre_eV": -8.61, "lower_mark_eV": -9.2, "upper_mark_eV": -8.2}, "Sb 5s": {"electrons_per_atom": 1.8, "centre_eV": -7.72, "lower_mark_eV": -9.2, "upper_mark_eV": -6.2}, "Sb 5p": {"electrons_per_atom": 4.6, "centre_eV": -0.67, "lower_mark_eV": -2.2, "upper_mark_eV": -0.1}}, "shares_within_0.3_eV_of_the_valence_band_top_percent": {"Sb 5p": 92, "Cd 4d": 1, "the rest": 7}, "shares_within_0.3_eV_of_the_conduction_band_bottom_percent": {"Sb 5s": 19, "Sb 5p": 14, "Cd 4d": 1, "the rest": 66}, "shares_of_the_highest_filled_state_percent": {"Sb 5p": 95, "Cd 4d": 1, "the rest": 4}, "shares_of_the_lowest_empty_state_percent": {"Sb 5s": 21, "Sb 5p": 8, "Cd 4d": 1, "the rest": 70}}, "structure": {"cell": {"a": 6.248, "c": 30.25}, "sites": [["Rb", "6c", 0, 0, 0.2081], ["Rb", "6c", 0, 0, 0.3834], ["Cd", "3a", 0, 0, 0], ["Sb", "6c", 0, 0, 0.0877]], "relaxed_in": "r²SCAN+rVV10", "starting_structure": "a calculated one, made by putting other elements into a structure from the Materials Project or the Crystallography Open Database and relaxing it with the learned potential PET-OMat"}, "ground_state": {"method": "r²SCAN+rVV10", "program": "our DFT code", "energy_above_hull_meV_per_atom": 0, "magnetic_order": "none"}, "notes_on_the_results": {"notes": ["The highest energy at which Rb 4p holds most of the states is −11.71 eV, and the next band begins 2.25 eV above that.", "The rest of the states lies in shells that aren't named, such as most elements' outer s, or in no orbital, as between the atoms. At the conduction-band bottom it is so large that the named shells are a poor description. Most metals' empty p shells aren't projected on, so their neighbours' counts and shares take in part of that weight."]}, "run_times": {"this_property": ["Our DFT code, r²SCAN+rVV10 single point with density of states (7 atoms, 5×5×5 k-mesh, 11×11×11 k-mesh for the density of states): 17 s on 16 vCPUs (AMD EPYC)."]}}